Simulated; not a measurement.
{"formula": "ZrTaC2", "space_group": "R-3m", "property": "optical response and colour of a metal", "method": {"name": "r²SCAN", "program": "dft", "known_error": "In our tests on 21 metals, its reflectance near 633 nm missed the measured one by 4 percentage points in the median, but by 19 to 28 in copper, TiN and AuAl₂, and in an earlier test by 38 in VN."}, "notes": ["The spectrum is that of independent particles, without local fields or spin–orbit coupling. The free electrons' damping isn't calculated, but taken as 0.1 eV. The transitions between bands are smeared by 0.1 eV, and their lifetimes, which would smooth peaks and dips, are left out.", "A reflectance is a flat surface's at normal incidence, and the colour is that of its mirror reflection in daylight. They and ε are means over polarisations. The film is free-standing and has that mean ε, and the sunlight is AM1.5G. The sphere is far smaller than the wavelength, and a value for a range is a mean over photon energy. The dip is the lowest clear local minimum from 390 to 750 nm, and its place is only rough.", "The lowest plasmon is taken as the first energy at which ε₁ rises through zero with an ε₂ under 2, or under 5 if that zero is sharp. The strongest peak of energy loss can lie far higher. Over 8 eV ε₁ often grazes zero, so the plasmon can be many eV wide, and another zero could have counted. Its energy hasn't been tested against measurement."], "values": {"unscreened_plasma_energy_of_free_electrons_eV": 6.23, "least_unscreened_plasma_energy_over_polarisations_eV": 6.08, "polarisation_of_plasmon_and_onset": "none, as they are those of the mean ε", "lowest_plasmon_eV": 17.62, "interband_onset_eV": null, "reflectance_percent": {"450 nm": 33, "550 nm": 25, "633 nm": 27, "650 nm": 30}, "permittivity_at_633_nm": {"ε1": 1.2, "ε2": 5.2}, "dip_in_reflectance": {"wavelength_nm": 580, "reflectance_percent": 25}, "interband_ε2": {"0.5 eV": 48, "0.75 eV": 17, "1 eV": 9.4, "1.25 eV": 6.8, "1.5 eV": 5.2, "2 eV": 4.7, "3 eV": 10, "5 eV": 15}, "colour_CIELAB": {"L*": 58, "a*": 5, "b*": -10, "C*": 11}, "sunlight_absorbed_by_an_opaque_piece_percent": 45, "daylight_through_a_10_nm_film_percent": 57, "width_of_hyperbolic_range_eV": 0.0, "absorption_of_a_small_sphere_in_water_um2_per_um3": {"400 to 700 nm": 15, "700 to 1350 nm": 12}, "mean_interband_ε2_from_800_to_2500_nm": 14}, "structure": {"cell": {"a": 3.23, "c": 15.917}, "sites": [["Zr", "3a", 0, 0, 0], ["Ta", "3b", 0, 0, 0.5], ["C", "6c", 0, 0, 0.2452]], "relaxed_in": "r²SCAN", "starting_structure": "a calculated one from the Materials Project"}, "ground_state": {"method": "r²SCAN", "program": "dft", "energy_above_hull_meV_per_atom": 0, "magnetic_order": "none"}, "notes_on_the_results": {"notes": ["The free electrons' plasma energy is 6.23 eV (6.1 across c and 6.5 along c). The mean ε₁ first rises through zero at 1.88 eV, but with an ε₂ of 5.2 that is too damped to count as a plasmon. The lowest zero that is sharp, or has little loss, is the plasmon at 17.62 eV.", "Up to 8 eV, the mean ε₂ of the transitions between bands has local peaks of 48 at 0.5 eV and 15 at 4.9 eV. It is already over 1 at 0.3 eV, the lowest energy that is looked at, so no onset is given. A clear window, in which it stays under 1 just above the plasmon, is looked for only where the plasmon lies under 5 eV.", "Between 0.5 and 5 eV, a small sphere of it in water absorbs with its most prominent peak at 1.73 eV, where its cross-section for each volume is 33 μm² per μm³ and ε is −2.8 + 4.9i for the polarisation that absorbs most. The sphere's plasmon needs ε₁ near −3.5 and a small ε₂.", "From 6.69 eV to 7.05 eV, ε₁ is negative for one polarisation and positive for another, and that is the widest of several such stretches. But to count as hyperbolic it has to be larger in size than ε₂ in both, and no such range is 0.05 eV wide. Within that stretch it comes nearest at 6.84 eV, where ε is 0.38 + 9.0i across c and −0.40 + 9.1i along c."]}, "run_times": {"this_property": ["r²SCAN single point with independent-particle optics (4 atoms, 1,323 k-points, 27 empty bands): 3.1 min on 4 vCPUs (AMD EPYC)."]}}